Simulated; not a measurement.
{"what": "the Si 2p and O 1s XPS lines at a defect", "defect": "a vacancy of O", "place": "0.1 Å into the amorphous SiO₂ from interface 1, the upper (001) face of Si under SiO₂", "stack": "ZrO₂/SiO₂ on Si(001)", "series": ["XPS lines: the vacancy at site 99 in a stack of HfO₂/SiO₂ on Si(001), and in stacks of the same bonding, by the high-κ layer's share of Zr"], "model": "The clean cell has 289 atoms and is 10.9 × 10.9 Å in the plane. It repeats 16 Å of Si, 6 Å of amorphous SiO₂, 10 Å of amorphous ZrO₂ and 6 Å of amorphous SiO₂, with no vacuum. The cell is a periodic stack of 16 Å of Si(001), at its own r²SCAN lattice in the plane, and 10 Å of amorphous ZrO₂, of about 5.5 g/cm³, with 6 Å of amorphous SiO₂ between them on each side. The channel's two faces have 24 Si–O and 4 Si–H bonds, and 2 Si–Si between their own atoms. The film has just enough oxygen to close every shell. The learned potentials NEP89 and PET-MAD melted the film and cooled it over about 160 ps, with restraints that kept the faces' chosen bonds, the layers and a small dipole, and kept it from crystallising. It was chosen from several such quenches for a clean gap and a weak field in the channel, in r²SCAN, as HfO₂/SiO₂ on Si(001), whose elements were then changed. r²SCAN made and undid 12 defects in it, to let it settle, and relaxed its atoms and its period. A real interface has many local structures, and this is only one model.", "method": "XPS binding energies by ΔSCF in VASP 6.6.1, with plane waves to 420 eV and PAW potentials, in the screened hybrid HSE06, the meta-GGA r²SCAN and the GGA PBEsol, each self-consistent. A binding energy is the total energy with one core electron taken from one atom, less the ground state's, with the atoms held. The valence electrons relax about the hole. The hole is spherical and has no spin, and the other core electrons are frozen, so there are no multiplets, spin–orbit splittings, satellites or widths. The structures were relaxed beforehand in our DFT code's HSE06. The runs have the one k-point (¼, ¼, ¼). The electron leaves the cell, and the hole's periodic images are removed by this study's own solution of Komsa and Pasquarello's model, with the layers' calculated optical permittivities. That leaves a lone hole at its nearest interface, with the thick layer on each side going on for ever, and with any layer of under 8.5 Å between them as it is. No layer has free carriers. The defect has the lowest form that a search found near its site, from starts that were built by rule or proposed by learned potentials. It's named as it was built, and its bonds show what it became. Only a few of the added and near atoms have a hole. Most near ones were picked for a bond to an added atom or for the largest change of their potential in our DFT code, so they aren't typical. Each charge has the spin that a search for lower electronic states found in our DFT code, and keeps it with the hole. Of the charges that stayed at the defect, those given are up to three that HSE06 has lowest as the Fermi level crosses the gap of Si, with the one at its top, and the neutral one of a bare O vacancy. None under −4 was tried, and those over +4 only for some impurities and added protons. The defect's own images are removed by that model too, with static permittivities, and its cell is lined up with the clean stack at the far atoms. The PAW files are H, O, Si_GW and Zr_sv. VASP's warning from BRMIX comes once, as a charged cell's run starts from neutral atoms' densities, and is harmless there. Where mixing didn't settle, a run went on by direct minimisation, and any error from FEXCP is that first try's.", "known_errors": "Against measurements, this study's HSE06 values (r²SCAN's at metals) were off on average by 0.32 eV (28.4%) in 55 shifts of atoms at interfaces or defects (with the right sign in 50 of the 51 of 0.3 eV or more), 0.33 eV (12.1%) in 16 shifts between layers (with the right sign in 16 of the 16 of 0.3 eV or more) and 0.42 eV (42% of a typical shift of 1 eV) in 38 lines counted from another element's or from a metal's Fermi level. Our marks are 25% with nine right signs in ten for each of the first two groups, and 0.5 eV for the third. By those, the first misses. Without GeO₂'s values, whose miss led us to change Ge's PAW file, the first group was 0.29 eV (26.6%) off, and the first misses. 49 more measured values have no calculated one. A measured peak's assignment to a bonding is itself often inferred, and some were measured on another shell, as Ga's and Ge's 3d. Of the shifts in the first two groups, Si's 36 were 0.20 eV (10.8%) off; O's 12 were 0.50 eV (32.1%) off. As a test of the frozen core, HSE06's shifts between gas molecules were set against all-electron ΔSCF in PySCF: Si 2p was, on average over 5 shifts, 0.26 eV (12%) too large; O 1s was, on average over 15 shifts, 0.02 eV (1%) off. In r²SCAN, a cell of twice the area moved six shifts in three clean stacks by up to 0.04 eV (4% of a shift of 1 eV), and a 4 × 4 mesh of k-points by up to 0.01. A shift between two layers includes this model's interface dipole. Its error can only be judged from the band offsets, which have the functional's own error too. In our DFT code's HSE06 its barrier for holes from Si into amorphous SiO₂, as a mean over its interfaces, is 0.61 eV (14%) under the median of 4 laboratories' measurements. Over this study's defects the size checks average 0.02, 0.03 and 0.07 eV at charges 0, ±1 and ±2 (about 9, 3 and 6% of the initial-state changes), though far-reaching forms have none. At ±3 and ±4, where few have one, the correction for the defect's images averages 0.4 eV (25%). No higher charge has one, so those are the least sure. ", "notes": ["A hole and its periodic images can pull an empty level under the filled ones, and the lowest state then has electrons in that level, which sudden photoemission need not put there. Where that happened or was likely, or the run didn't settle, the value is instead that of the state which direct minimisation reaches from the ground state's orbitals, with no empty bands, of which VASP warns. That is so in r²SCAN and PBEsol for O212 in the clean stack, O196 in the clean stack and O142 in the clean stack."], "conventions": "A shift is positive where the binding energy is higher, and counts from a layer's mean line in the clean stack: Si 2p from that of the Si and O 1s from that of the amorphous SiO₂ between interfaces 1 and 2. A mean line is that of the layer's regular inner atoms, with their mean initial state and the mean screening of up to three of them. A shift's initial-state part is that of the core's Kohn–Sham level in the ground state, and its final-state part is the rest, which comes from how the hole is screened. Each binding energy is calculated as a difference from the same line in a gas, and put on an absolute scale by the measured Si 2p at 107.3 eV in SiH₄ (as given in Ozaki, arXiv:1607.05544, 2016) and O 1s at 539.9 eV in H₂O (as given in Huang, J. Chem. Theory Comput., 20, 7990, 2024). A shift uses no measured value. The valence edge of Si is its bulk's, at the layer's middle in the clean stack, in each functional's own bands, and a crystal's includes spin–orbit coupling. Its distance from this cell's last filled level is our DFT code's, with r²SCAN's for PBEsol. A measurement from the Fermi level is higher by that level's height over the edge. An IAO charge is an atom's charge in our DFT code's intrinsic atomic orbitals, in HSE06, without the hole. Atoms keep their numbers in the clean stack. A depth counts from the plane that divides two layers, which an interface's own atoms can lie on either side of. Interface 1 is the upper (001) face of Si under SiO₂. Interface 2 is the first interface of SiO₂ with ZrO₂. Interface 3 is the second interface of SiO₂ with ZrO₂. Interface 4 is the lower (001) face of Si under SiO₂. Added atoms follow the last. A change is an atom's binding energy with the defect, less its own in the clean stack. Places in Å count from the defect's centre, with z across the layers. A size check is what a cell of twice the area, relaxed again, would add to a line's initial-state part, going by the potential at that atom in our DFT code's HSE06. The values don't include it.", "mean_lines_of_the_clean_stack": [{"line": "Si 2p", "layer": "Si", "inner_atoms": 64, "of_which_a_hole_counts_in_the_mean": 1, "shift_eV": "the zero", "Si 2p binding energy from the valence edge of Si, eV": {"HSE06": 99.13, "r²SCAN": 99.28, "PBEsol": 99.59}, "standard_deviation_of_their_initial_state_shifts_in_PBEsol_eV": 0.07, "slope_of_the_layer's_initial_state_shifts_along_z_in_PBEsol_eV_per_nm": 0.03, "part of the line that is screening by the other layers, in the continuum model, eV": 0.02}, {"line": "Si 2p", "layer": "amorphous SiO₂ between interfaces 1 and 2", "inner_atoms": 9, "of_which_a_hole_counts_in_the_mean": 3, "shift_eV": {"HSE06": 3.71, "r²SCAN": 3.8, "PBEsol": 3.41}, "Si 2p binding energy from the valence edge of Si, eV": {"HSE06": 102.83, "r²SCAN": 103.08, "PBEsol": 103.0}, "standard_deviation_of_their_initial_state_shifts_in_PBEsol_eV": 0.22, "slope_of_the_layer's_initial_state_shifts_along_z_in_PBEsol_eV_per_nm": -0.4, "part of the line that is screening by the other layers, in the continuum model, eV": -0.54}, {"line": "O 1s", "layer": "amorphous SiO₂ between interfaces 1 and 2", "inner_atoms": 14, "of_which_a_hole_counts_in_the_mean": 3, "shift_eV": "the zero", "O 1s binding energy from the valence edge of Si, eV": {"HSE06": 531.94, "r²SCAN": 532.26, "PBEsol": 532.42}, "standard_deviation_of_their_initial_state_shifts_in_PBEsol_eV": 0.15, "slope_of_the_layer's_initial_state_shifts_along_z_in_PBEsol_eV_per_nm": -0.4, "part of the line that is screening by the other layers, in the continuum model, eV": -0.54}, {"line": "O 1s", "layer": "amorphous ZrO₂", "inner_atoms": 27, "of_which_a_hole_counts_in_the_mean": 3, "shift_eV": {"HSE06": -1.53, "r²SCAN": -1.6, "PBEsol": -1.51}, "O 1s binding energy from the valence edge of Si, eV": {"HSE06": 530.4, "r²SCAN": 530.66, "PBEsol": 530.91}, "standard_deviation_of_their_initial_state_shifts_in_PBEsol_eV": 0.2, "slope_of_the_layer's_initial_state_shifts_along_z_in_PBEsol_eV_per_nm": 0.16, "part of the line that is screening by the other layers, in the continuum model, eV": 0.01}, {"line": "Si 2p", "layer": "amorphous SiO₂ between interfaces 3 and 4", "inner_atoms": 8, "of_which_a_hole_counts_in_the_mean": 3, "shift_eV": {"HSE06": 3.9, "r²SCAN": 3.99, "PBEsol": 3.58}, "Si 2p binding energy from the valence edge of Si, eV": {"HSE06": 103.03, "r²SCAN": 103.27, "PBEsol": 103.17}, "standard_deviation_of_their_initial_state_shifts_in_PBEsol_eV": 0.51, "slope_of_the_layer's_initial_state_shifts_along_z_in_PBEsol_eV_per_nm": -0.11, "part of the line that is screening by the other layers, in the continuum model, eV": -0.56}, {"line": "O 1s", "layer": "amorphous SiO₂ between interfaces 3 and 4", "inner_atoms": 16, "of_which_a_hole_counts_in_the_mean": 3, "shift_eV": {"HSE06": 0.04, "r²SCAN": 0.03, "PBEsol": 0.01}, "O 1s binding energy from the valence edge of Si, eV": {"HSE06": 531.98, "r²SCAN": 532.29, "PBEsol": 532.43}, "standard_deviation_of_their_initial_state_shifts_in_PBEsol_eV": 0.31, "slope_of_the_layer's_initial_state_shifts_along_z_in_PBEsol_eV_per_nm": -0.11, "part of the line that is screening by the other layers, in the continuum model, eV": -0.55}], "the_same_atoms_in_the_clean_stack": [{"atom": "Si96", "place": "0.2 Å into the Si from interface 1", "bonds_angstrom": {"O99": 1.627, "O107": 1.651, "Si88": 2.375, "Si87": 2.434}, "iao_charge": 1.08, "Si 2p shift, eV": {"HSE06": 2.02, "r²SCAN": 2.05, "PBEsol": 1.82}, "parts_of_PBEsol's_shift_eV": {"initial_state": 1.2, "final_state": 0.62}}, {"atom": "Si95", "place": "0.4 Å into the Si from interface 1", "bonds_angstrom": {"O106": 1.629, "O99": 1.63, "Si84": 2.344, "Si85": 2.39}, "iao_charge": 1.08, "Si 2p shift, eV": {"HSE06": 1.8, "r²SCAN": 1.84, "PBEsol": 1.64}, "parts_of_PBEsol's_shift_eV": {"initial_state": 0.94, "final_state": 0.7}}, {"atom": "O106", "place": "1.0 Å into the amorphous SiO₂ from interface 1", "bonds_angstrom": {"Si160": 1.607, "Si95": 1.629}, "bond_angles_degrees": [145], "iao_charge": -0.9, "O 1s shift, eV": {"HSE06": -0.5, "r²SCAN": -0.51, "PBEsol": -0.49}, "parts_of_PBEsol's_shift_eV": {"initial_state": -0.07, "final_state": -0.42}}], "with_the_defect": [{"charge": "0", "net_spin_moment_mu_B": 0, "Fermi levels at which our DFT code's HSE06 has it lowest of the charges that stayed at the defect, in eV over the valence edge of Si where that layer comes nearest, in a gap of 1.13 eV": [0.0, 1.13], "place": "0.1 Å into the amorphous SiO₂ from interface 1", "new_bonds_angstrom": {"Si95–Si96": 2.49}, "atoms_with_a_hole": [{"atom": "Si96", "which": "1.3 Å from the defect's centre", "place": "0.3 Å into the Si from interface 1", "bonds_angstrom": {"O107": 1.679, "Si88": 2.387, "Si87": 2.441, "Si95": 2.492}, "iao_charge": 0.56, "Si 2p shift, eV": {"HSE06": 1.37, "r²SCAN": 1.36, "PBEsol": 1.22}, "parts_of_PBEsol's_shift_eV": {"initial_state": 1.0, "final_state": 0.22}, "change_eV": {"HSE06": -0.65, "r²SCAN": -0.69, "PBEsol": -0.6}, "parts_of_PBEsol's_change_eV": {"initial_state": -0.2, "final_state": -0.4}, "size_check_eV": 0.0}, {"atom": "Si95", "which": "1.3 Å from the defect's centre", "place": "0.4 Å into the Si from interface 1", "bonds_angstrom": {"O106": 1.65, "Si84": 2.375, "Si85": 2.406, "Si96": 2.492}, "iao_charge": 0.56, "Si 2p shift, eV": {"HSE06": 1.2, "r²SCAN": 1.19, "PBEsol": 1.07}, "parts_of_PBEsol's_shift_eV": {"initial_state": 0.8, "final_state": 0.27}, "change_eV": {"HSE06": -0.61, "r²SCAN": -0.65, "PBEsol": -0.56}, "parts_of_PBEsol's_change_eV": {"initial_state": -0.15, "final_state": -0.41}, "size_check_eV": 0.0}, {"atom": "O106", "which": "2.2 Å from the defect's centre", "place": "1.1 Å into the amorphous SiO₂ from interface 1", "bonds_angstrom": {"Si160": 1.61, "Si95": 1.65}, "bond_angles_degrees": [148], "iao_charge": -0.9, "O 1s shift, eV": {"HSE06": -0.57, "r²SCAN": -0.59, "PBEsol": -0.57}, "parts_of_PBEsol's_shift_eV": {"initial_state": 0.05, "final_state": -0.62}, "change_eV": {"HSE06": -0.07, "r²SCAN": -0.08, "PBEsol": -0.08}, "parts_of_PBEsol's_change_eV": {"initial_state": 0.12, "final_state": -0.2}, "size_check_eV": 0.0}], "near_atoms_angstrom": {"Si96": [0.92, 0.86, -0.32], "Si95": [-0.96, -0.77, -0.44], "O106": [-1.62, -1.09, 1.04], "O107": [1.56, 1.07, 1.22], "Si85": [-0.04, -2.58, -1.71], "Si87": [-0.11, 2.65, -1.6], "Si88": [2.58, 0.03, -1.83], "Si84": [-2.77, 0.17, -1.67], "Si160": [-1.63, -2.02, 2.35], "Si175": [2.61, 0.7, 2.42], "Si80": [1.27, -1.32, -3.23], "Si79": [-1.42, 1.42, -3.16], "O220": [-0.5, -3.15, 2.13], "O129": [3.0, -0.86, 2.28], "O97": [2.78, -2.69, -0.09], "O169": [-1.06, -1.17, 3.61], "Si94": [1.66, -3.79, -0.57]}, "PBEsol's initial-state changes of the near atoms' lines, with no hole, eV": {"Si96 2p": -0.2, "Si95 2p": -0.15, "O106 1s": 0.12, "O107 1s": 0.11, "Si85 2p": 0.08, "Si87 2p": 0.07, "Si88 2p": 0.08, "Si84 2p": 0.13, "Si160 2p": 0.04, "Si175 2p": 0.08, "Si80 2p": -0.06, "Si79 2p": -0.04, "O220 1s": 0.01, "O129 1s": -0.03, "O97 1s": 0.0, "O169 1s": -0.04, "Si94 2p": -0.01}}], "agreement_of_the_functionals_on_the_changes": {"margin": 0.1, "all methods": {"on_each_atom's_sign": {"agree": 2, "disagree": 0, "too_close_to_tell": 1}, "on_each_pair's_order": {"agree": 2, "disagree": 0, "too_close_to_tell": 1}}, "r²SCAN against HSE06": {"on_each_atom's_sign": {"agree": 2, "disagree": 0, "too_close_to_tell": 1}, "on_each_pair's_order": {"agree": 2, "disagree": 0, "too_close_to_tell": 1}, "mean_difference": -0.03, "mean_absolute_difference_as_percent_of_the_mean_size": 6.8, "mean_absolute_difference_in_changes_between_atoms_as_percent_of_their_mean_size": 5.2}, "PBEsol against HSE06": {"on_each_atom's_sign": {"agree": 2, "disagree": 0, "too_close_to_tell": 1}, "on_each_pair's_order": {"agree": 2, "disagree": 0, "too_close_to_tell": 1}, "mean_difference": 0.03, "mean_absolute_difference_as_percent_of_the_mean_size": 8.3, "mean_absolute_difference_in_changes_between_atoms_as_percent_of_their_mean_size": 10.3}}, "median minutes for one hole on 32 CPUs, with each functional starting from the last one's orbitals": {"PBEsol": 7.0, "r²SCAN": 8.2, "HSE06": 47.6}, "run_times": ["single points of the ground state in VASP, in PBEsol, then r²SCAN, then HSE06, 2 runs (288 to 289 atoms): 2,953 to 3,964 s each on 32 vCPUs (AMD EPYC, Intel Xeon).", "single points with a core hole in VASP, in PBEsol, then r²SCAN, then HSE06, 22 runs (288 to 289 atoms): 2,375 to 17,161 s each on 32 vCPUs (AMD EPYC, Intel Xeon).", "single points with a core hole and no empty bands in VASP, from PBEsol's ground state, in PBEsol, then r²SCAN, 3 runs (289 atoms): 620 to 1,334 s each on 32 vCPUs (AMD EPYC, Intel Xeon)."]}